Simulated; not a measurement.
{"formula": "MoCrGaC", "space_group": "P-6m2", "property": "magnetic ground state among collinear orders", "method": {"name": "r²SCAN", "program": "dft", "known_error": "On metals of V to Ni other than oxides and halides in our tests, it told rightly whether a magnet has a net moment or is an antiferromagnet in 82 of 96, made strong magnets' net moments 14% too large on average, and gave moments to 13 of 22 that have no magnetic order. Its competing phases and elements may have used any of our builds. Put on one zero, their energies agreed within 0.13 meV per atom in nine of ten, but about one magnetic run in fifty ended in another state."}, "notes": ["The moments are spins alone, and a site's is that within a sphere whose radius is about 0.4 of its atom's shortest bond.", "A label such as Ga1 counts that element's sites, in the structure's order.", "The polarisation is averaged over about 0.1 eV.", "Moments that are too large can reverse the polarisation's sign, as they do in iron.", "r²SCAN puts the magnetic metals Cr, Fe and Co too low in energy beside many of their compounds, so one that has been made can seem unstable, most of all where that element is among its competing phases.", "In our tests r²SCAN made most magnetic metals' net moments too large, a few by over half. A weak moment can be several times too large, and even a large one may not be real."], "caution": "Some of these results are doubtful; see the notes after them.", "structure": {"cell": {"a": 2.991, "c": 12.916}, "sites": [["Mo", "2g", 0, 0, 0.3347], ["Cr", "2h", "1/3", "2/3", 0.16], ["Ga", "1a", 0, 0, 0], ["Ga", "1d", "1/3", "2/3", 0.5], ["C", "2i", "2/3", "1/3", 0.2382]], "relaxed_in": "r²SCAN", "starting_structure": "a calculated one, made by putting other elements into a structure from the Materials Project or the Crystallography Open Database and relaxing it with the learned potential PET-OMat"}, "values": {"magnetic_order": "ferromagnetic", "kind_of_order_is_decided_in_this_method": false, "net_moment_μB_per_formula_unit": 2.09, "magnetisation_T": 0.49, "site_moments_μB": {"Mo": -0.05, "Cr": 1.98, "Ga1": -0.1, "C": -0.11}, "spin_polarisation_at_fermi_level_percent": 11, "list_of_orders": [{"order": "parallel spins", "energy_meV_per_magnetic_atom": 0}, {"order": "spins opposed in none of the Cr–Cr pairs at 2.99 Å, none at 4.13 Å and all at 8.78 Å", "energy_meV_per_magnetic_atom": 1.6}, {"order": "spins opposed in 1/3 of the Cr–Cr pairs at 2.99 Å, none at 4.13 Å and none at 8.78 Å", "energy_meV_per_magnetic_atom": 57}, {"order": "spins opposed in none of the Cr–Cr pairs at 2.99 Å, all at 4.13 Å and none at 8.78 Å", "energy_meV_per_magnetic_atom": 63}]}, "ground_state": {"method": "r²SCAN", "program": "dft", "energy_above_hull_meV_per_atom": 10}, "notes_on_the_results": {"notes": ["By their coarse meshes of k-points, the list's energies can be several meV off.", "The magnetic order is undecided, since the lowest states are too close to rank with confidence. One of them has opposed spins and no net moment, and the values are for another.", "This is the lowest state found from 17 collinear starts. The list's distances and energies, per Cr, are from rougher runs with fewer k-points, on the structure relaxed from parallel spins. With the full k-points, and relaxed only where that promised a gain, the best other state lies 3.0 meV per Cr higher. The list leaves out further states, from +64 up."]}}